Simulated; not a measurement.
{"formula": "Pb4La3BiO14", "space_group": "C2", "property": "relaxed structure and formation energy", "method": {"name": "r²SCAN", "program": "dft", "known_error": "On oxides and halides in our tests, it missed measured formation enthalpies by 0.07 eV per atom and volumes by 1% on average. Its competing phases and elements may have used any of our builds. Put on one zero, their energies agreed within 0.13 meV per atom in nine of ten, but about one magnetic run in fifty ended in another state."}, "notes": ["A learned potential took the relaxation's first steps, and DFT finished it. No distortion of lower symmetry was looked for, except any that an order of spins or orbitals brings, so the crystal may be unstable against one.", "The values with spin–orbit coupling rest on a further run, with no atom moved. All the others leave it out. In our tests on four compounds of Pb, formation energies lay 0.12 eV per atom below measured enthalpies on average without the coupling, and 0.03 below with it.", "The hull is built from a list of measured and predicted phases of these elements, in the same method. Most of those were relaxed by a learned potential and then loosely by DFT, which in a few left the potential's cell as it was.", "Without spin–orbit coupling, which lowers free atoms of Tl, Pb, Bi and Po, the cohesive energy is too high.", "A label such as Pb1 counts that element's sites, in the structure's order.", "The formation energy is relative to fcc Pb, double hcp La, rhombohedral Bi and O₂ molecules.", "Our list of phases has no other structure of this formula, so none was compared.", "The gap in r²SCAN is typically 20 to 30% too narrow, by our tests."], "values": {"formation_energy_eV_per_atom": -2.029, "energy_above_hull_meV_per_atom": 0, "cohesive_energy_eV_per_atom": 4.99, "band_gap_eV": 1.7, "gap_is_direct": true, "least_direct_gap_eV": 1.7, "density_g_per_cm3": 8.36, "volume_Å3_per_atom": 15.15, "magnetic_order": "none", "formation_energy_with_spin_orbit_eV_per_atom": -1.961, "band_gap_with_spin_orbit_eV": 1.69, "least_direct_gap_with_spin_orbit_eV": 1.69, "dimensions_of_bonding": 3, "is_polar": true, "nearest_neighbours_Å": {"Pb–O": 2.13, "Bi–O": 2.32, "La–O": 2.38}, "neighbours": {"Pb1, Pb2 and Pb3": "6 O at 2.13 to 2.21 Å [PbO₆ octahedron, angles 76 to 103°]", "La1 and La2": "8 O at 2.38 to 2.72 Å [distorted LaO₈ cube]", "Bi": "6 O (2 at 2.32, 2 at 2.37 and 2 at 2.65 Å) [2 more O at 3.05 Å]", "O1, O3 and O5": "2 Pb at 2.16 to 2.19 Å (124 to 129° apart) and 2 La at 2.63 to 2.64 Å", "O2": "2 Pb at 2.20 and 2.21 Å, 1 Bi at 2.32 Å and 1 La at 2.72 Å", "O4": "1 Bi at 2.37 Å and 3 La (1 at 2.38, 1 at 2.39 and 1 at 2.41 Å)", "O6": "2 Pb at 2.13 and 2.15 Å (130° apart) and 1 La at 2.52 Å", "O7": "2 Pb at 2.18 Å (127° apart), 1 La at 2.63 Å and 1 Bi at 2.65 Å"}, "shortest_distances_of_other_pairs_Å": {"Pb–Bi": 3.62, "La–Bi": 3.82, "Pb–La": 3.82, "Pb–Pb": 3.84, "La–La": 3.9}, "lowest_mixture_of_other_formulas": [{"formula": "Pb2La2O7", "space_group": "Fd-3m", "share_of_atoms": 0.75, "formation_energy_eV_per_atom": -2.327, "structure_is_by_analogy": true}, {"formula": "Pb2Bi2O7", "space_group": "Fdd2", "share_of_atoms": 0.25, "formation_energy_eV_per_atom": -1.13, "structure_is_by_analogy": true}], "energy_above_that_mixture_meV_per_atom": -1}, "structure": {"cell": {"a": 13.392, "b": 7.809, "c": 7.761, "beta": 124.81}, "sites": [["Pb", "2a", 0, 0, 0], ["Pb", "2b", 0, 0.0017, 0.5], ["Pb", "4c", 0.2481, 0.7541, 0.9996], ["La", "2a", 0, 0.4984, 0], ["La", "4c", 0.2457, 0.7485, 0.5045], ["Bi", "2b", 0, 0.4654, 0.5], ["O", "4c", 0.0889, 0.004, 0.338], ["O", "4c", 0.1199, 0.2247, 0.657], ["O", "4c", 0.1244, 0.213, 0.0839], ["O", "4c", 0.1244, 0.4923, 0.3753], ["O", "4c", 0.1253, 0.7841, 0.0946], ["O", "4c", 0.1326, 0.8058, 0.6687], ["O", "4c", 0.1619, 0.5034, 0.91]], "relaxed_in": "r²SCAN", "before_relaxation": {"source": "a guess, made by putting other elements into another crystal's structure, and relaxing or resizing it with learned potentials", "space_group": "C2", "cell": {"a": 13.368, "b": 7.792, "c": 7.741, "beta": 124.83}, "sites": [["Pb", "2a", 0, 0, 0], ["Pb", "2b", 0, 0.0022, 0.5], ["Pb", "4c", 0.2483, 0.7545, 0.9996], ["La", "2a", 0, 0.4989, 0], ["La", "4c", 0.2463, 0.7494, 0.504], ["Bi", "2b", 0, 0.4692, 0.5], ["O", "4c", 0.0897, 0.0043, 0.3386], ["O", "4c", 0.1202, 0.2252, 0.6563], ["O", "4c", 0.1243, 0.214, 0.0841], ["O", "4c", 0.1248, 0.4934, 0.3746], ["O", "4c", 0.1254, 0.7839, 0.0947], ["O", "4c", 0.1306, 0.8026, 0.667], ["O", "4c", 0.1605, 0.5036, 0.9061]]}}, "notes_on_the_results": {"notes": ["Through its 6 O, Pb1 shares edges with 6 La, and corners with 6 Pb (Pb–O–Pb 124 to 129°). Through its 6 O, Pb2 shares edges with 4 La and 1 Bi, and corners with 6 Pb (Pb–O–Pb 125 to 130°). Through its 6 O, Pb3 shares edges with 4 La and 1 Bi, and corners with 6 Pb (Pb–O–Pb 124 to 130°) and 1 Bi. Through its 8 O, La1 shares edges with 6 Pb, 4 La and 2 Bi. Through its 8 O, La2 shares edges with 6 Pb, 4 La and 1 Bi, and a corner with 1 Bi. Through its 6 O, Bi shares edges with 3 Pb and 4 La, and corners with 2 Pb and 2 La.", "The relaxed crystal is itself among the listed phases, one built by analogy with a form of Y₃BiSn₄O₁₄.", "No moments survive from a start with parallel spins.", "The band gap is direct, at Γ."]}, "run_times": {"relaxation_and_ground_state": ["The learned potential PET-MAD, first guess at the structure, which DFT may not use (22 atoms): 9 s on 4 vCPUs (AMD EPYC).", "r²SCAN single point, 2 runs (22 atoms): 24 s (24 k-points) and 37 s (3×3×3 k-mesh, spin-polarised) on 4 vCPUs (AMD EPYC).", "r²SCAN single point (22 atoms, 5×5×5 k-mesh): 24 s on 16 vCPUs (Intel Xeon).", "r²SCAN relaxation (22 atoms, 3×3×3 k-mesh, 5 steps): 15 s on 16 vCPUs (Intel Xeon).", "r²SCAN single point with band energies (22 atoms, 3×3×3 k-mesh, bands at 80 k-points): 23 s on 16 vCPUs (Intel Xeon).", "r²SCAN single point with band energies (22 atoms, 3×3×3 k-mesh, bands at 5 k-points): 28 s on 4 vCPUs (Intel Xeon).", "r²SCAN+SOC single point with band energies (22 atoms, 24 k-points, bands at 10 k-points): 40 s on 16 vCPUs (Intel Xeon).", "Together these used 34 vCPU-minutes."]}}